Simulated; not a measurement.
{"material": "I4₁/amd YSi₂(001) on Fm-3m Au(100)", "family": "joints between two conductors", "design": {"substrate": "Au", "film": "YSi2", "fit": 1}, "method": "One abrupt interface between two stoichiometric slabs in vacuum, at 0 K, with the film strained to the substrate. Indices are on the axes of each space group's standard setting. Each crystal was relaxed beforehand in r²SCAN+rVV10 in VASP. The learned potential PET-MAD ranked its faces and endings, and with D3 chose the arrangement, and but for magnetic metals and some other magnets set the film's thinning and inner displacements and each slab's far face, which DFT holds as they are. r²SCAN+rVV10 in our DFT code (PAW, 480 eV, dipole correction) relaxed up to 6 Å on each side of the interface, and the same atoms of each slab alone, for up to three pairs of endings. The values are those of the pair with the highest work of separation less the cost of its two cuts, which is the potential's less what the bare slabs gain in DFT.", "check_against_measurements": {"summary": "The works were compared with published values for 30 pairs. The 6 pairs of solid elements, whose values rest on estimated surface energies, were 0.27 J/m² off (root mean square), but the 24 of a metal on a carbide, nitride or boride, mostly measured as liquid drops and then raised by 28% (the median by which the solid metals' calculated surface energies exceed their liquids' measured surface tensions), were 1.3 J/m² too high on average, and their differences hardly beat predicting none (1.15 against 1.26 J/m²). The work functions of 41 faces, nearly all of elements, were 0.31 eV off, and 0.11 eV too low on average. Works between other compounds, and the distance, are unchecked. About a fifth of the library was added after this comparison: most of its magnets, ordered alloys and semimetals, every crystal of over 24 atoms, and those with Pr, Nd or a noble gas.", "properties": {"work of separation": {"bar": "missed, with an error in a change of 1.18 J/m², against a bar of 0.45 and 1.44 for predicting no change", "least_change_taken_as_resolved": "1.45 J/m²"}, "contact potential": {"bar": "missed, with an error in a change of 0.41 eV, against a bar of 0.30 and 0.82 for predicting no change", "least_change_taken_as_resolved": "0.45 eV"}}}, "warnings": ["Nothing tests whether the two crystals would react, or whether this interface could be grown. Other faces, endings or oxygen contents can give very different values."], "substrate": {"formula": "Au", "space_group": "Fm-3m", "lattice_lengths_A": [4.112, 4.112, 4.112], "face": "(100)", "cells_in_the_ending": 1, "outer_planes_before_relaxing": "Au, Au at 2.1 Å", "bare_work_function_eV": 5.13}, "film": {"formula": "YSi2", "space_group": "I4_1/amd", "lattice_lengths_A": [3.953, 3.953, 14.593], "face": "(001)", "cells_in_the_ending": 1, "outer_planes_before_relaxing": "Si, Y at 1.2 Å, Si at 2.4 Å", "note": "The lattice lengths are the unstrained crystal's, and the bare levels the strained film's.", "bare_work_function_eV": 4.53}, "fit": "5 cells of YSi₂(001) on 9 of Au(100), with [120] along [011], in 76.1 Å² and 114 atoms; the film is strained by −1.3% and −1.3% in the plane and +1.9% along its normal", "values": {"work_of_separation_J_per_m2": 2.73, "shortest_distance_across_A": 2.34, "contact_potential_eV": -0.6}, "standard_errors": {}, "definitions": {"work_of_separation_J_per_m2": "The energy to part the interface into two relaxed slabs, with the film still strained.", "shortest_distance_across_A": "The shortest distance between an atom of the substrate and one of the film.", "contact_potential_eV": "The film's work function less the substrate's, on the bare faces that join."}, "search": ["the learned potential PET-MAD, with D3's dispersion, relaxed 32 placings, and has a work of separation of 2.68 J/m² for this one", "YSi₂ ends, before relaxing and in one cell of its face, in Si, Y at 1.2 Å, Si at 2.4 Å"], "other_endings": [], "bonding": "shortest distance across 2.34 Å (Si–Au, the film's atom first); contacts within 1.17 times their covalent radii and 0.7 Å of both atoms' shortest: Si–Au 23.7 per nm² at 2.34–2.69 Å, Y–Au 2.6 per nm² at 3.12–3.13 Å", "structure": {"cell_A": [[8.722, 0.0, 0.0], [0.0, 8.722, 0.0], [0.0, 0.0, 38.4]], "symbols": "Au Au Au Au Au Au Au Au Au Au Au Au Au Au Au Au Au Au Au Au Au Au Au Au Au Au Au Au Au Au Au Au Au Au Au Au Au Au Au Au Au Au Au Au Au Au Au Au Au Au Au Au Au Au Si Y Si Si Y Si Si Y Si Si Y Si Si Y Si Si Y Si Si Y Si Si Y Si Si Y Si Si Y Si Si Y Si Si Y Si Si Y Si Si Y Si Si Y Si Si Y Si Si Y Si Si Y Si Si Y Si Si Y Si", "substrate_atoms": 54, "positions_from_the_learned_potential_A": [[1.46, 1.45, 6.61], [0.0, 8.71, 8.65], [1.46, 1.46, 10.71], [0.01, 0.01, 12.81], [1.62, 1.3, 14.83], [0.02, 8.7, 17.04], [1.46, 4.35, 6.61], [0.0, 2.9, 8.65], [1.46, 4.36, 10.71], [0.02, 2.89, 12.75], [1.43, 4.29, 14.74], [0.54, 2.68, 16.94], [1.46, 7.26, 6.61], [0.0, 5.81, 8.65], [1.46, 7.27, 10.71], [8.7, 5.85, 12.75], [1.4, 7.16, 14.94], [8.27, 5.99, 16.89], [4.36, 1.45, 6.61], [2.91, 8.71, 8.65], [4.37, 1.46, 10.71], [2.9, 8.68, 12.74], [4.51, 1.43, 14.79], [2.98, 7.96, 17.25], [4.36, 4.35, 6.61], [2.91, 2.9, 8.65], [4.37, 4.36, 10.71], [2.97, 2.89, 12.81], [4.34, 4.35, 15.23], [3.34, 2.31, 17.1], [4.36, 7.26, 6.61], [2.91, 5.81, 8.65], [4.37, 7.27, 10.71], [2.89, 5.77, 12.8], [4.25, 7.29, 14.8], [2.17, 5.02, 17.26], [7.27, 1.45, 6.61], [5.82, 8.71, 8.65], [7.28, 1.46, 10.71], [5.84, 0.04, 12.74], [7.36, 1.58, 14.95], [5.8, 0.71, 17.24], [7.27, 4.35, 6.61], [5.82, 2.9, 8.65], [7.28, 4.36, 10.71], [5.83, 2.96, 12.78], [7.23, 4.45, 14.73], [6.64, 3.64, 17.27], [7.27, 7.26, 6.61], [5.82, 5.81, 8.65], [7.28, 7.27, 10.71], [5.75, 5.85, 12.79], [7.14, 7.43, 14.84], [5.45, 6.31, 17.07], [0.02, 8.71, 31.79], [2.64, 7.84, 30.68], [0.03, 8.71, 29.49], [0.89, 6.96, 28.22], [1.76, 0.86, 27.01], [0.89, 6.97, 25.89], [2.63, 7.84, 24.59], [0.02, 8.71, 23.47], [2.58, 7.88, 22.22], [1.69, 0.85, 20.83], [0.96, 6.96, 19.66], [0.03, 4.35, 18.64], [1.77, 5.22, 31.79], [4.39, 4.35, 30.68], [1.77, 5.22, 29.49], [2.64, 3.47, 28.22], [3.51, 6.09, 27.01], [2.64, 3.48, 25.89], [4.38, 4.35, 24.59], [1.75, 5.22, 23.45], [4.38, 4.35, 22.26], [3.5, 6.12, 21.01], [2.62, 3.49, 19.96], [1.77, 0.97, 18.5], [5.26, 6.97, 31.79], [7.88, 6.09, 30.68], [5.26, 6.97, 29.49], [6.13, 5.22, 28.22], [7.0, 7.84, 27.01], [6.12, 5.22, 25.89], [7.87, 6.1, 24.59], [5.25, 6.97, 23.42], [7.9, 6.14, 22.21], [7.07, 7.84, 20.81], [6.15, 5.19, 19.96], [5.09, 2.66, 18.74], [7.0, 3.48, 31.79], [0.9, 2.61, 30.68], [7.01, 3.48, 29.49], [7.87, 1.73, 28.22], [0.02, 4.35, 27.01], [7.87, 1.73, 25.89], [0.89, 2.61, 24.59], [7.01, 3.48, 23.44], [0.86, 2.56, 22.21], [0.02, 4.35, 20.95], [7.82, 1.73, 19.66], [6.99, 7.68, 18.48], [3.51, 1.73, 31.79], [6.13, 0.86, 30.68], [3.52, 1.73, 29.49], [4.38, 8.71, 28.22], [5.25, 2.6, 27.01], [4.38, 8.71, 25.89], [6.12, 0.86, 24.59], [3.5, 1.72, 23.41], [6.19, 0.8, 22.22], [5.27, 2.57, 21.02], [4.38, 8.71, 19.92], [3.71, 6.03, 18.73]], "relaxed_positions_A": [[1.46, 1.45, 6.61], [0.0, 8.71, 8.65], [1.46, 1.46, 10.71], [0.01, 0.01, 12.81], [1.64, 1.29, 14.81], [0.02, 8.7, 16.98], [1.46, 4.35, 6.61], [0.0, 2.9, 8.65], [1.46, 4.36, 10.71], [0.02, 2.88, 12.73], [1.44, 4.28, 14.71], [0.49, 2.68, 16.86], [1.46, 7.26, 6.61], [0.0, 5.81, 8.65], [1.46, 7.27, 10.71], [8.71, 5.85, 12.73], [1.42, 7.16, 14.92], [8.31, 5.99, 16.81], [4.36, 1.45, 6.61], [2.91, 8.71, 8.65], [4.37, 1.46, 10.71], [2.91, 8.69, 12.72], [4.53, 1.43, 14.78], [2.98, 7.96, 17.25], [4.36, 4.35, 6.61], [2.91, 2.9, 8.65], [4.37, 4.36, 10.71], [2.97, 2.89, 12.79], [4.35, 4.36, 15.23], [3.3, 2.32, 17.05], [4.36, 7.26, 6.61], [2.91, 5.81, 8.65], [4.37, 7.27, 10.71], [2.9, 5.77, 12.79], [4.23, 7.29, 14.79], [2.19, 4.98, 17.24], [7.27, 1.45, 6.61], [5.82, 8.71, 8.65], [7.28, 1.46, 10.71], [5.84, 0.04, 12.72], [7.35, 1.58, 14.94], [5.79, 0.72, 17.25], [7.27, 4.35, 6.61], [5.82, 2.9, 8.65], [7.28, 4.36, 10.71], [5.83, 2.96, 12.78], [7.24, 4.45, 14.7], [6.61, 3.7, 17.24], [7.27, 7.26, 6.61], [5.82, 5.81, 8.65], [7.28, 7.27, 10.71], [5.76, 5.85, 12.78], [7.11, 7.44, 14.81], [5.49, 6.34, 17.03], [0.03, 8.7, 31.83], [2.65, 7.83, 30.71], [0.04, 8.7, 29.53], [0.9, 6.96, 28.25], [1.77, 0.85, 27.05], [0.9, 6.96, 25.92], [2.64, 7.83, 24.63], [0.02, 8.7, 23.44], [2.59, 7.88, 22.22], [1.72, 0.85, 20.82], [0.94, 6.94, 19.72], [0.03, 4.36, 18.57], [1.78, 5.21, 31.83], [4.39, 4.34, 30.71], [1.78, 5.22, 29.53], [2.65, 3.47, 28.25], [3.52, 6.08, 27.05], [2.64, 3.47, 25.92], [4.39, 4.34, 24.63], [1.76, 5.21, 23.46], [4.39, 4.34, 22.25], [3.49, 6.11, 21.0], [2.64, 3.48, 19.98], [1.75, 0.98, 18.45], [5.26, 6.96, 31.83], [7.88, 6.09, 30.71], [5.27, 6.96, 29.53], [6.13, 5.21, 28.25], [7.0, 7.83, 27.05], [6.13, 5.21, 25.92], [7.87, 6.09, 24.63], [5.27, 6.96, 23.44], [7.91, 6.12, 22.18], [7.05, 7.84, 20.81], [6.14, 5.2, 19.99], [5.07, 2.66, 18.67], [7.01, 3.47, 31.83], [0.91, 2.6, 30.71], [7.01, 3.47, 29.53], [7.88, 1.72, 28.25], [0.03, 4.34, 27.05], [7.88, 1.72, 25.92], [0.9, 2.6, 24.63], [7.01, 3.47, 23.46], [0.86, 2.57, 22.19], [0.03, 4.34, 20.9], [7.83, 1.74, 19.73], [7.02, 7.69, 18.44], [3.52, 1.73, 31.83], [6.14, 0.85, 30.71], [3.52, 1.73, 29.53], [4.39, 8.7, 28.25], [5.26, 2.6, 27.05], [4.39, 8.7, 25.92], [6.13, 0.85, 24.63], [3.5, 1.72, 23.44], [6.18, 0.8, 22.22], [5.28, 2.57, 21.0], [4.39, 8.7, 19.94], [3.72, 6.02, 18.67]], "largest_force_eV_per_A": 0.014}, "run_times": ["structure search with the learned potential PET-MAD and D3 (114 atoms): 205 s on 16 vCPUs (AMD EPYC).", "r²SCAN+rVV10 relaxation of a slab in our DFT code, 3 runs (54 to 114 atoms): 40 to 398 s each on 16 vCPUs (AMD EPYC, Intel Xeon).", "r²SCAN+rVV10 single point of a slab in our DFT code, 3 runs (54 to 114 atoms): 17 to 350 s each on 16 vCPUs (AMD EPYC, Intel Xeon)."]}